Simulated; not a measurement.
{"formula": "LiLaOS", "space_group": "P4/nmm", "property": "electric field gradients and quadrupole couplings", "method": {"name": "r²SCAN", "program": "dft", "known_error": "In our tests on 74 crystals, 83 quadrupole couplings of various elements lay typically 10% from the measured ones, and within 25% four times in five, though small ones can be far off."}, "notes": ["The gradients are for atoms at rest. Vzz is the tensor's principal value of largest size. A coupling is the size of eQVzz/h, for the isotope's tabulated quadrupole moment Q (Stone, IAEA, INDC(NDS)-0833, 2021).", "The remaining notes are on the crystal's structure and ground state.", "The gap in r²SCAN is typically 20 to 30% too narrow, by our tests."], "values": {"sites": {"Li": {"Vzz_1e21_V_per_m2": 0.008, "asymmetry": 0.0, "isotope": "7Li", "quadrupole_coupling_size_MHz": 0.0075, "highest_NQR_line_MHz": 0.0038}, "La": {"Vzz_1e21_V_per_m2": 8.88, "asymmetry": 0.0, "Vzz_axis": "along c", "isotope": "139La", "quadrupole_coupling_size_MHz": 44.2, "highest_NQR_line_MHz": 9.48}, "O": {"Vzz_1e21_V_per_m2": 0.78, "asymmetry": 0.0, "isotope": "17O", "quadrupole_coupling_size_MHz": 0.485, "highest_NQR_line_MHz": 0.146}, "S": {"Vzz_1e21_V_per_m2": -0.88, "asymmetry": 0.0, "isotope": "33S", "quadrupole_coupling_size_MHz": 1.48, "highest_NQR_line_MHz": 0.739}}}, "structure": {"origin_choice": 2, "cell": {"a": 4.015, "c": 8.755}, "sites": [["Li", "2a", 0.75, 0.25, 0], ["La", "2c", 0.25, 0.25, 0.3573], ["O", "2b", 0.75, 0.25, 0.5], ["S", "2c", 0.25, 0.25, 0.8392]], "relaxed_in": "r²SCAN", "starting_structure": "a calculated one from the Materials Project"}, "ground_state": {"method": "r²SCAN", "program": "dft", "energy_above_hull_meV_per_atom": 0, "magnetic_order": "none"}, "run_times": {"this_property": ["r²SCAN single point with electric field gradients (8 atoms, 294 k-points): 10 s on 4 vCPUs (Intel Xeon)."]}}